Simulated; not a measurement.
{"formula": "Na2(OH)I", "space_group": "P2_1/m", "property": "spin–orbit splittings at the band edges", "method": {"name": "r²SCAN with spin–orbit coupling", "program": "dft", "known_error": "In our tests on 11 semiconductors with no atom heavier than tellurium, r²SCAN's split-off energies were typically 5% under the measured ones (in Carrier and Wei, arXiv:cond-mat/0403409), while its gaps are usually too narrow, and its spin splittings have had only one test against measurement (Sakano et al., arXiv:1205.3005)."}, "notes": ["The bands, and so the gap, were made self-consistent with spin–orbit coupling, with no atom moved.", "The crystal has an inversion, which with time reversal keeps every level twofold, so no band's spins are split.", "The remaining notes are on the crystal's structure and ground state.", "The gap in r²SCAN is typically 20 to 30% too narrow, by our tests."], "structure": {"cell": {"a": 6.59, "b": 3.919, "c": 7.857, "beta": 108.14}, "sites": [["Na", "2e", 0.1811, 0.25, 0.4743], ["Na", "2e", 0.1862, 0.25, 0.8593], ["O", "2e", 0.8305, 0.25, 0.3333], ["H", "2e", 0.6765, 0.25, 0.2958], ["I", "2e", 0.6796, 0.25, 0.7975]], "relaxed_in": "r²SCAN", "starting_structure": "a calculated one, made by putting other elements into a structure from the Materials Project or the Crystallography Open Database and relaxing it with the learned potential PET-OMat"}, "values": {"r²SCAN_gap_without_the_coupling_eV": 3.49, "r²SCAN_gap_with_the_coupling_eV": 3.4, "valence_top_at": "Γ", "conduction_bottom_at": "Γ", "valence_spin_splitting_meV": 0, "valence_spin_splitting_coefficient_α_eV_Å": 0, "conduction_spin_splitting_meV": 0, "conduction_spin_splitting_coefficient_α_eV_Å": 0}, "ground_state": {"method": "r²SCAN", "program": "dft", "energy_above_hull_meV_per_atom": 11, "magnetic_order": "none"}, "notes_on_the_results": {"notes": ["Without the coupling, neither edge is a threefold level that lies clear of the other bands, so no split-off energy is given."]}, "run_times": {"this_property": ["r²SCAN+SOC single point with band energies (10 atoms, 50 k-points, with a search for the band edges over many further k-points): 22 s on 16 vCPUs (Intel Xeon)."]}}